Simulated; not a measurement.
{"material": "amorphous Zn₆₆Sn₃₄ oxide", "family": "amorphous oxide semiconductors", "design": {"base": "Zn", "second": "Sn", "second_percent": 34, "third": null, "third_percent": 0, "fourth": null, "fourth_percent": 0}, "nominal_atomic_percent": {"O": 57.26, "Sn": 14.53, "Zn": 28.21}, "method": "One cell of this glass, which learned potentials quenched from the melt and DFT then relaxed. One cell's values scatter about the glass's. Springs kept the hot anions from pairing. So fast a quench leaves more disorder than a real glass has, and the composition may really crystallise or unmix. VASP then calculated the cells in r²SCAN+rVV10 at one k-point, without spin. A cell counts as relaxed if no force is over 0.15 eV/Å. A learned potential proposes how the ions follow a strain or a field, and directions in which it slides are pinned. That can leave one cell's modulus a fifth too high. The moduli are Voigt's averages, an upper bound. Neighbours are counted within 1.32 times the cation's usual distance to its three nearest anions, and their means are over the cations. The mean bond length averages each kind of bond's median. The formation energy is from the elements' crystals and molecules, whose runs had their own cutoff and k-meshes, with no correction. The electrons' responses are plain r²SCAN's. ε∞ is from our DFT code, by perturbation theory on a 3×3×3 mesh, with the cells as VASP had relaxed them. The ions' part of κ is VASP's, with Born charges from a finite field at one k-point. The spectrum is VASP's, of independent electrons on a 3×3×3 mesh, with the empty bands raised by HSE06's shift. Tauc's line is fitted where α is 30,000 to 200,000 per cm, and no gap is given where it ends well below the cells' lowest transitions. The index is at 633 nm, from our DFT code's ε∞, with that spectrum's dispersion.", "check_against_measurements": {"summary": "Against measurements on dense films and bulk glasses of oxides and oxynitrides, this method's mean error, and its root-mean-square error in a change, were: density 1% low and 5% (45 cases); Young's modulus 18% low and 21% (29 cases); index 1% high and 3% (34 cases); dielectric constant κ 3% low and 37% (76 cases); Tauc gap 13% low and 23% (31 cases, and 1 with no value). Over amorphous materials of all sorts, they were 1% high and 2% for 50 bond lengths, and 1% high and 13% for 53 coordination numbers. No formation energy or thermal conductivity was compared. Those cases had ε∞ from VASP's finite field at one k-point, so the index and κ with our DFT code's ε∞ haven't been compared with measurements.", "properties": {"density": {"bar": "met", "least_change_taken_as_resolved": "12%"}, "Young's modulus": {"bar": "missed, with an error in a change of 21% (23% among films), against a bar of 11% and 64% for predicting no change", "least_change_taken_as_resolved": "26%"}, "refractive index": {"bar": "missed, with an error in a change of 4.1% among films, against a bar of 3.5% and 19% for predicting no change", "least_change_taken_as_resolved": "7%"}, "dielectric constant κ": {"bar": "missed, with an error in a change of 37% (45% among films), against a bar of 15% and 90% for predicting no change", "least_change_taken_as_resolved": "57%"}, "mean bond length": {"bar": "missed, with an error in a change of 2.7% among films, against a bar of 2% and 22% for predicting no change", "least_change_taken_as_resolved": "4%"}, "mean coordination number": {"bar": "missed, with an error in a change of 13% (15% among films), against a bar of 10% and 69% for predicting no change", "least_change_taken_as_resolved": "17%"}}}, "atoms_in_the_cell": {"O": 56, "Sn": 14, "Zn": 28}, "density_g_per_cm3": 6.195, "youngs_modulus_gpa": 109.375, "mean_coordination": 4.786, "mean_bond_length_angstrom": 2.024, "formation_energy_ev_per_atom": -1.665, "static_dielectric_constant": 15.786, "refractive_index": 2.162, "bulk_modulus_gpa": 123.334, "shear_modulus_gpa": 40.443, "electronic_dielectric_constant": 4.375, "hse06_gap_between_levels_at_gamma_ev": 2.131, "failures": [], "structure_from_the_learned_potential": {"cubic_cell_side_angstrom": 10.566, "positions_angstrom": {"O": [[5.269, 2.288, 7.636], [3.139, 2.19, 5.181], [2.098, 3.652, 0.366], [9.208, 4.77, 0.058], [6.105, 4.75, 1.752], [7.047, 4.987, 7.87], [2.437, 7.868, 3.204], [8.915, 5.275, 5.291], [4.425, 9.894, 6.985], [9.314, 7.589, 8.833], [4.574, 10.117, 3.858], [8.042, 2.83, 5.781], [7.919, 0.919, 8.062], [9.285, 0.859, 1.181], [6.531, 9.267, 8.815], [0.746, 5.942, 2.214], [2.258, 8.859, 8.537], [6.577, 0.308, 5.848], [5.82, 2.902, 4.248], [2.038, 0.976, 0.081], [5.046, 7.4, 2.544], [4.533, 7.493, 5.539], [1.502, 0.261, 2.6], [9.993, 5.055, 7.91], [2.104, 9.553, 5.633], [3.896, 6.304, 0.265], [8.574, 3.582, 2.661], [2.384, 1.199, 8.005], [4.552, 7.04, 8.218], [8.737, 0.72, 3.927], [4.415, 4.775, 6.446], [4.634, 0.876, 9.676], [10.302, 2.468, 9.283], [10.561, 1.355, 6.288], [1.181, 4.442, 5.331], [1.24, 6.195, 9.719], [4.14, 2.479, 1.735], [9.89, 8.99, 2.125], [7.197, 7.61, 6.514], [8.341, 6.368, 2.819], [10.439, 10.072, 9.495], [6.452, 5.747, 4.707], [4.25, 8.994, 0.388], [0.89, 2.818, 3.158], [6.993, 8.684, 1.192], [1.892, 6.708, 6.857], [4.522, 3.855, 9.806], [7.342, 8.745, 3.947], [3.439, 4.836, 3.077], [6.777, 6.481, 10.294], [9.174, 9.563, 6.436], [6.479, 0.536, 2.18], [10.249, 7.533, 4.883], [7.034, 2.452, 10.285], [1.444, 8.597, 0.524], [2.206, 4.042, 8.365]], "Sn": [[3.091, 2.43, 9.398], [5.796, 6.156, 6.663], [3.17, 8.234, 6.872], [5.492, 7.917, 9.846], [6.713, 6.728, 1.784], [0.462, 10.312, 0.941], [8.157, 9.934, 2.425], [8.579, 0.868, 6.005], [7.501, 4.083, 4.267], [5.902, 0.431, 7.936], [0.581, 8.064, 9.35], [0.444, 4.321, 9.551], [8.24, 7.149, 4.775], [4.107, 4.487, 1.14]], "Zn": [[2.1, 2.033, 1.794], [8.715, 1.471, 9.824], [1.077, 2.479, 5.161], [9.657, 5.229, 1.899], [5.609, 1.469, 0.717], [3.082, 10.106, 9.804], [2.672, 9.752, 3.662], [5.753, 9.115, 5.202], [2.906, 7.592, 1.327], [3.095, 5.752, 9.098], [3.919, 2.974, 3.611], [0.468, 0.992, 8.221], [3.064, 0.633, 6.306], [0.47, 7.665, 3.0], [3.883, 6.637, 3.87], [8.716, 4.074, 7.002], [5.961, 0.977, 4.026], [6.19, 3.528, 8.841], [7.619, 3.758, 0.932], [1.431, 4.718, 3.432], [9.759, 1.978, 2.848], [5.212, 9.37, 2.138], [0.149, 5.933, 6.157], [4.87, 2.988, 5.98], [0.268, 9.226, 5.714], [8.206, 8.823, 7.902], [2.542, 4.818, 6.581], [8.396, 5.93, 9.162]]}}, "structure_relaxed_by_dft": {"cubic_cell_side_angstrom": 10.556, "positions_angstrom": {"O": [[5.237, 2.282, 7.651], [3.136, 2.202, 5.179], [2.097, 3.649, 0.359], [9.204, 4.754, 0.06], [6.105, 4.742, 1.754], [7.043, 4.98, 7.855], [2.436, 7.865, 3.212], [8.905, 5.275, 5.29], [4.423, 9.877, 6.977], [9.291, 7.584, 8.866], [4.558, 10.117, 3.858], [8.041, 2.825, 5.775], [7.904, 0.915, 8.055], [9.273, 0.861, 1.179], [6.507, 9.249, 8.816], [0.759, 5.952, 2.195], [2.248, 8.84, 8.53], [6.56, 0.317, 5.846], [5.811, 2.909, 4.243], [2.025, 0.969, 0.074], [5.045, 7.391, 2.542], [4.528, 7.487, 5.532], [1.482, 0.271, 2.604], [9.995, 5.057, 7.905], [2.101, 9.549, 5.632], [3.897, 6.305, 0.255], [8.575, 3.579, 2.663], [2.384, 1.194, 7.989], [4.543, 7.033, 8.206], [8.746, 0.704, 3.928], [4.42, 4.765, 6.439], [4.628, 0.862, 9.675], [10.291, 2.464, 9.254], [10.554, 1.328, 6.265], [1.168, 4.438, 5.316], [1.244, 6.19, 9.709], [4.136, 2.481, 1.734], [9.874, 8.981, 2.117], [7.195, 7.605, 6.516], [8.343, 6.37, 2.819], [10.419, 10.061, 9.483], [6.446, 5.749, 4.698], [4.234, 8.985, 0.401], [0.897, 2.825, 3.148], [6.995, 8.679, 1.187], [1.908, 6.684, 6.845], [4.533, 3.84, 9.805], [7.334, 8.746, 3.949], [3.441, 4.84, 3.068], [6.767, 6.467, 10.281], [9.154, 9.55, 6.446], [6.468, 0.538, 2.184], [10.24, 7.546, 4.883], [7.034, 2.438, 10.273], [1.432, 8.582, 0.534], [2.216, 4.036, 8.35]], "Sn": [[3.105, 2.426, 9.371], [5.79, 6.155, 6.653], [3.162, 8.228, 6.86], [5.467, 7.899, 9.846], [6.716, 6.723, 1.781], [0.459, 10.305, 0.938], [8.146, 9.931, 2.421], [8.562, 0.862, 6.0], [7.494, 4.084, 4.261], [5.89, 0.426, 7.937], [0.576, 8.05, 9.351], [0.451, 4.311, 9.54], [8.236, 7.154, 4.777], [4.112, 4.49, 1.131]], "Zn": [[2.095, 2.036, 1.776], [8.716, 1.458, 9.815], [1.072, 2.472, 5.15], [9.656, 5.223, 1.901], [5.602, 1.466, 0.723], [3.077, 10.093, 9.791], [2.659, 9.755, 3.658], [5.744, 9.108, 5.204], [2.891, 7.572, 1.334], [3.088, 5.76, 9.067], [3.908, 2.98, 3.607], [0.469, 0.978, 8.201], [3.075, 0.636, 6.292], [0.469, 7.668, 3.002], [3.882, 6.63, 3.87], [8.724, 4.074, 6.988], [5.934, 0.983, 4.025], [6.199, 3.528, 8.834], [7.616, 3.743, 0.933], [1.431, 4.722, 3.419], [9.759, 1.974, 2.85], [5.204, 9.361, 2.144], [0.156, 5.942, 6.147], [4.89, 2.979, 5.982], [0.262, 9.249, 5.712], [8.194, 8.82, 7.925], [2.545, 4.783, 6.555], [8.386, 5.912, 9.154]]}}, "run_times": ["r²SCAN response to a field in our DFT code, 4 runs (98 to 103 atoms): 27 to 45 s each on one H100."]}